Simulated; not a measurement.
{"formula": "Rb3La3US8", "space_group": "R-3m", "property": "magnetic ordering temperature, exchange couplings and magnons", "method": {"name": "r²SCAN linear response, with a classical Monte Carlo", "program": "The DFT code and UppASD 6.0.2", "known_error": "Our tests had too few crystals with such spins to give its error."}, "notes": ["These values belong to the calculated collinear order, which may well not be the real one, and another order would have others.", "The spins are turned slightly, with all the electrons free to relax, and the energy is mapped on E = −Σ J e·e over pairs of unit vectors, so a positive J favours parallel spins.", "The response is on a k-mesh of 36 points, with 312 empty bands and a smearing of 0.05 eV.", "The Curie–Weiss temperature is much rougher than an ordering temperature, and can have the wrong sign where couplings compete.", "With the same couplings, quantum spins S would have mean-field and Curie–Weiss temperatures (S + 1)/S times as large as these classical ones.", "The remaining notes are on the crystal's structure and ground state.", "A partly filled 5f shell has several states in r²SCAN, and a calculation can end in one that is up to 0.1 eV per atom above the lowest, with another gap and another ranking of the magnetic orders.", "The ground state's moments on uranium are the spins alone, without the orbital moments that spin–orbit coupling brings. The real moments on uranium, and their order, may be quite different, or they may vanish.", "r²SCAN puts the filled 5f levels of uranium too high and the empty ones too low, so the real gap may be much wider than r²SCAN's.", "r²SCAN+rVV10 can choose the wrong magnetic order, or give one to a crystal that really has none."], "caution": "Some of these results are doubtful; see the notes after them.", "structure": {"cell": {"a": 8.477, "c": 23.007}, "sites": [["Rb", "9d", 0.5, 0, 0.5], ["La", "9e", 0.5, 0, 0], ["U", "3a", 0, 0, 0], ["S", "6c", 0, 0, 0.2666], ["S", "18h", 0.1578, 0.8422, 0.0633]], "relaxed_in": "r²SCAN+rVV10", "starting_structure": "a calculated one from the Alexandria database"}, "values": {"curie_temperature_K": null}, "ground_state": {"method": "r²SCAN+rVV10", "program": "dft", "energy_above_hull_meV_per_atom": 31, "magnetic_order": "ferromagnetic", "kind_of_order_is_decided_in_this_method": false}, "notes_on_the_results": {"notes": ["Because of the f moments of U, none of the figures below is given as a value.", "In this calculation it is an insulator. Its spins are U 2.00 μB, with what they induce around them. Spin–orbit coupling is left out, and the functional describes the f moments of U badly, so what follows may be far from the truth.", "The chief couplings in meV, each with the first atom's number of such neighbours: U–U +0.28 (4 at 8.48 Å), −0.10 (2 at 8.48 Å).", "All of one atom's couplings add up to: U +0.80 meV. The model fades them out between 7 and 14 Å, and each sum is of the faded ones, though the chief couplings are given whole. Pairs that the crystal's symmetry relates have different couplings in this order, which no Heisenberg model on a rigid lattice would give. The couplings are therefore averaged, and then add up to: U +0.80 meV.", "Cooled in UppASD, the model ends in another collinear order, 0.01 meV per spin below this order. That gain is 1.6% of the cooled state's energy. In that state the U–U pairs at 9.10 Å that are parallel in this order have a mean cosine of −1.00, and the U–U pairs at 12.43 Å that are parallel in this order have a mean cosine of −1.00. That is for the averaged couplings. With those that were calculated, a small turn lowers this order's energy.", "In a classical Monte Carlo (UppASD) the cooled state orders at 1.7 K, against 3.1 K in mean field. That state isn't the collinear order that was calculated. In one direction its order has next to no stiffness, since its layers or chains are hardly coupled or since couplings cancel, and a lone layer or chain of such spins never quite orders. So the Monte Carlo's figure is only an estimate: the temperature at which the order spreads across the finite sample that was simulated, or across one of its layers. Whether and where the real crystal orders would depend on its anisotropy and on quantum fluctuations, which are left out. The Curie–Weiss temperature is +3.1 K for these classical spins.", "In our tests this response put near neighbours' couplings up to about 4 meV too far in favour of the order that it started from. With couplings as weak as these, that can decide whether the order is stable, and raise its temperature and its magnons' energies and speeds.", "The remaining notes are on the crystal's structure and ground state.", "The magnetic order is undecided, since an order that lay near or below parallel spins in rougher runs has no final run on this structure.", "A distortion to a lower symmetry shifts atoms by up to 0.01 Å, which is averaged out in the structure that is given."]}, "run_times": {"this_property": ["r²SCAN single point (30 atoms, 18 k-points, spin-polarised, light settings): 20 s on 16 vCPUs (Intel Xeon).", "r²SCAN single point with exchange couplings (30 atoms, 36 k-points, spin-polarised): 19 min on 32 vCPUs (Intel Xeon).", "UppASD, classical Heisenberg Monte Carlo temperature scan with the model's ground state (2 spins and 18 couplings per cell, supercells of some thousands of spins): 49 s on 16 vCPUs (AMD EPYC).", "Together these used 11 vCPU-hours."]}}